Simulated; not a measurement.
{"formula": "Ca2FeIr3Si4", "space_group": "P-4m2", "property": "electric field gradients and quadrupole couplings", "method": {"name": "r²SCAN", "program": "dft", "known_error": "These runs use the DFT code's usual PAW data, as the ground state did."}, "notes": ["The gradients are for atoms at rest. Vzz is the tensor's principal value of largest size. A coupling is the size of eQVzz/h, for the isotope's tabulated quadrupole moment Q (Stone, IAEA, INDC(NDS)-0833, 2021). A site's number counts its element's sites in the structure's order.", "Spin–orbit coupling is left out, which can move the gradients at and beside Ir. In our tests it moved some heavy elements' by next to nothing, and Bi's in Bi₂Se₃ by over half.", "The remaining notes are on the crystal's structure and ground state.", "r²SCAN puts the magnetic metals Cr, Fe and Co too low in energy beside many of their compounds, so one that has been made can seem unstable, most of all where that element is among its competing phases.", "r²SCAN can give a metal moments that are too large, or that the real one lacks, and can choose the wrong order."], "caution": "Some of these results are doubtful; see the notes after them.", "structure": {"cell": {"a": 4.076, "c": 9.97}, "sites": [["Ca", "2g", 0, 0.5, 0.2486], ["Fe", "1a", 0, 0, 0], ["Ir", "1b", 0.5, 0.5, 0], ["Ir", "2g", 0, 0.5, 0.6285], ["Si", "1c", 0.5, 0.5, 0.5], ["Si", "1d", 0, 0, 0.5], ["Si", "2g", 0, 0.5, 0.8756]], "relaxed_in": "r²SCAN", "starting_structure": "a calculated one from the Alexandria database"}, "values": {"sites": {"Ca": {"Vzz_1e21_V_per_m2": 1.16, "asymmetry": 0.06, "isotope": "43Ca", "quadrupole_coupling_size_MHz": 1.15, "highest_NQR_line_MHz": 0.246}, "Fe": {"Vzz_1e21_V_per_m2": -3.21, "asymmetry": 0.81}, "Ir1": {"Vzz_1e21_V_per_m2": 15.2, "asymmetry": 0.28, "Vzz_axis": "along c", "isotope": "191Ir", "quadrupole_coupling_size_MHz": 300, "highest_NQR_line_MHz": 152}, "Ir2": {"Vzz_1e21_V_per_m2": -13.9, "asymmetry": 0.1, "Vzz_axis": "along c (towards a neighbouring Si)", "isotope": "191Ir", "quadrupole_coupling_size_MHz": 274, "highest_NQR_line_MHz": 137}, "Si1": {"Vzz_1e21_V_per_m2": -2.36, "asymmetry": 0.11}, "Si2": {"Vzz_1e21_V_per_m2": -2.34, "asymmetry": 0.1}, "Si3": {"Vzz_1e21_V_per_m2": -1.02, "asymmetry": 0.67}}}, "ground_state": {"method": "r²SCAN", "program": "dft", "energy_above_hull_meV_per_atom": 81, "magnetic_order": "antiferromagnetic"}, "notes_on_the_results": {"notes": ["By Löwdin's projections in the DFT code, Ir1's d orbitals hold 8.15 electrons, and dxy + dx²−y² − (dxz + dyz)/2 − dz² is −0.14, with z along the axis of Vzz; Ir2's d orbitals hold 8.19 electrons, and dxy + dx²−y² − (dxz + dyz)/2 − dz² is +0.03, with z along the axis of Vzz. These counts move charge from anions to cations, so they compare only between sites with like neighbours, and to about 0.03 electron. A positive imbalance makes Vzz more positive, but uneven p orbitals, which aren't counted, often outweigh it.", "The gradient at Ir1 and Ir2 is less sure than the known error says.", "At Ca, Fe, Si1, Si2 and Si3, a coarser mesh of k-points may change the gradient by up to a quarter, or by 0.04 × 10²¹ V/m² where it is small.", "The gradients are those of the magnetic state, whose order, uneven filling of the orbitals or slight distortion can give a site a gradient or an asymmetry that the structure's symmetry forbids. Where it makes a site's atoms differ, the largest is given. Vzz runs from −13.9 to −7.9 at Ir2, from +1.13 to +1.16 at Ca and from −1.02 to +0.37 at Si3. An NQR line leaves out the hyperfine field of that order, which would split it.", "Where the asymmetry is near 1, Vzz's sign and axis say little.", "The remaining notes are on the crystal's structure and ground state.", "In its magnetic order, a distortion strains the crystal by up to 0.6% and shifts atoms by up to 0.02 Å, which is averaged out in the structure that is given."]}, "run_times": {"this_property": ["r²SCAN single point with electric field gradients (20 atoms, 600 k-points, spin-polarised): 5.3 min on 16 vCPUs (Intel Xeon).", "r²SCAN single point with electric field gradients on a coarser k-mesh as a check (20 atoms, 280 k-points, spin-polarised): 3.4 min on 16 vCPUs (Intel Xeon).", "r²SCAN single point (20 atoms, 280 k-points, spin-polarised): 2.6 min on 16 vCPUs (AMD EPYC).", "Together these used 3.0 vCPU-hours."]}}